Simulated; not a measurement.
{"film": "amorphous In–Zn oxide (In:Zn = 2:1)", "defect": "two H in an oxygen vacancy", "series": "Pairs of H in oxygen vacancies in amorphous In–Zn oxide (In:Zn = 2:1), from site to site", "method": "Plane-wave PAW DFT in our DFT code, at the one k-point (¼, ¼, ¼) and at the film's own fixed lattice. r²SCAN found the structures, with the middle of a smooth cutoff at 330 eV in the searches and then at 540 eV. HSE06, DD-PBE0 and HISS are single points at those structures, at 510 eV. DD-PBE0 has 1/ε∞ = 0.246 of exact exchange, by the film's calculated ε∞, and HISS is a double range-separated hybrid. An even number of electrons was relaxed without spin, and then tested for a lower magnetic state in r²SCAN, but in the hybrids only at saddles with a narrow gap. \"HSE06, relaxed\" is no single point, but has each structure converged again in HSE06. At each charge DFT relaxed starting structures about the site, and for a full shell that stayed there a learned potential proposed more. The lowest form at the site was taken, which needn't be the lowest in the cell. Where hops were searched, it then settled, step by step, into any lower minimum that it reaches with its electrons kept, either over less than 0.2 eV or, if that minimum is no hop away, by a way no higher than its lowest hop. Values are for the settled form unless they say otherwise. At charge 0 only forms with both H on metals were searched, and others may lie lower. At +2, which was searched less widely, the pair is H₂, or one H on metal with a hydroxyl near it. A formation energy has the Fermi level at the conduction edge, counts O from ½O₂ and H from ½H₂ at rest, and has Kumagai and Oba's correction for a charge's images. A level (q/q′) is the Fermi level at which those charges tie. Levels are counted from the same method's conduction edge in the perfect cell, with its atoms at rest, so a negative one is in the gap and a positive one in the band. That edge is at Γ, from a 2×2×2 mesh. Electrons that spread over more than a quarter of the atoms are the band's, and give no value. Atoms' shares and charges, lengths and harmonic wavenumbers are r²SCAN's. A free energy adds the ideal gas and three modes for each atom that comes or goes, and no other change in the film's vibrations or edges. To see whether the glass itself had relaxed, each full shell's form was undone, with any missing O put back in the best of up to 25 holes. A form one hop away wasn't, and may include such a gain. It's the end of one of the lowest few hops, and others may end lower. In, Ga and Zn count as bonded to O within 2.65, 2.35 and 2.5 Å, and to H within 2.45, 2.2 and 2.25. A bond to O is broken or made if it passes that by 0.15 Å on both sides. Coordinates are in Å from the O, the vacant site, the H or the middle of two H.", "film's_making": "The film is modelled by 8 cubic, periodic and stoichiometric cells of 168 atoms, with no surface and no hydrogen of their own. A learned potential cooled each from a melt, at 30 K/ps from 1,900 to 700 K, at no pressure. Most compositions were cooled more slowly, but those like this one then tend to crystallise. r²SCAN relaxed the cells to zero pressure, though a cube keeps a shear stress of about 1 GPa, and aged them: it put a vacancy (neutral, and +2) or a proton at each O, or a hydride beside each metal atom, relaxed, undid that and relaxed again, and kept any form that was over 0.04 eV lower with no O–O or metal–metal bond. A wider search can still find lower ones. A sputtered or ALD film isn't made so, and its structure may differ.", "known_errors": "At 34 sites r²SCAN's search was repeated with twice the effort and another seed. Of their 60 forms, 49 kept their energy within 0.05 eV. Seven came out lower, by up to 0.4 eV (about 30% of r²SCAN's gap), and four higher, by up to 0.75. Forms in five compositions were relaxed again in cells eight times as large, in r²SCAN at the lower cutoff and with no new search. Some bare vacancies then gave their electrons to the band, and fell by 0.4 to 1.5 eV (30% of r²SCAN's gap or more), so the small cell can hold forms that a film wouldn't. They were all three neutral ones whose filled level lay within 0.3 eV of the conduction edge, three of 13 from there to 0.7, and seven of nine at +1 within 0.6, but none of 13 deeper forms. With electrons kept at the defect, 39 levels moved by 0.05 eV (root mean square; 4% of that gap), and 81 formation energies by 0.06, but 20 others, in which more than five atoms move over 0.5 Å, by 0.18 (15%). At the same structures, 16 r²SCAN levels differed in VASP by 0.04 eV, and 40 formation energies by 0.07 (root mean squares; 3 and 5% of the gap). From each method's conduction edge, 29 levels lay on average 0.57 eV higher in r²SCAN than in the RPA with G₀W₀'s edge, and 0.40 higher in HSE06 (19 and 14% of G₀W₀'s gap). DD-PBE0's and HISS's differed from the RPA's by 2 and 5% of it (root mean squares), though their gaps are 17% wider.", "lab_check": "We found no measured thermodynamic level or formation energy of this defect in an amorphous film, so those and their trends with composition are unchecked. HSE06's gap of amorphous InGaZnO₄ is 21% under measured ones, and DD-PBE0's and HISS's are 8 to 9% over.", "cell": {"atoms": "In48 Zn24 O96", "side_Å": 13.0, "film's_density_g/cm³": 6.48}, "site": "cell 2, site 93 (In4), an O that was chosen at random, apart from its cell's others", "that_O_in_the_perfect_film": {"its_metals_(and_how_many_O_each_has)": "In at 2.13 Å (6 O), In at 2.17 Å (5 O), In at 2.18 Å (5 O), In at 2.24 Å (5 O)", "Bader_charge_e": -1.29, "electron's_potential_energy_over_the_mean_at_O_eV": 0.03, "atoms_within_3.5_Å_xyz": "O 0.00 0.00 0.00; In -1.60 -0.60 1.28; In 1.53 1.05 1.13; In -0.21 1.48 -1.59; In 0.29 -2.09 -0.74; O 0.24 2.61 0.15; O -0.49 -2.39 1.16; O -2.05 0.51 -1.97; O 2.31 -1.81 -0.78; O 1.44 0.68 -2.61; O -0.33 0.05 3.09; O 2.42 -0.79 1.91; O -0.63 -1.78 -2.64; O -2.80 1.14 1.34; O 3.11 1.40 -0.11; O -3.27 -1.16 -0.40"}, "cell's_gap_eV": {"r²SCAN": 0.71, "DD-PBE0": 2.46, "HISS": 2.69}, "calculated_static_permittivity_in_the_correction": 14.2, "charges": [{"charge": "+2", "starting_structures": "31, of which 1 went to another place or bonding", "hydrogen_is": "one H on metal and a hydroxyl", "hydrogen": [{"nearest_O_Å": 2.461, "its_metals": "In at 1.83 Å (5 O), In at 2.14 Å (4 O)", "other_H_Å": 2.641, "Bader_charge_e": -0.45}, {"nearest_O_Å": 0.979, "next_O_Å": 2.04, "between_those_O_Å": 3.01, "nearest_O's_metals": "In at 2.19 Å (5 O), In at 2.25 Å (6 O), In at 2.42 Å (6 O)", "other_H_Å": 2.641, "Bader_charge_e": 0.59}], "from_the_chosen_site_Å": 1.0, "film's_change": {"furthest_move": "In by 1.03 Å", "move_over_0.5_Å": "2 In and 1 O", "bonds_broken": "1 In–O", "bonds_made": "2 In–O"}, "H's_wavenumbers_cm⁻¹": [3463, 1489, 1060, 757, 688, 605], "formation_energy_eV": {"r²SCAN": 1.26, "DD-PBE0": 1.99, "HISS": 2.41}, "of_which_the_images'_correction_in_r²SCAN_eV": 0.38, "to_add_for_a_free_energy_eV": {"for its O, against 0.2 bar of O₂": {"100 °C": -0.39}, "for its H, against 0.05 bar of H₂": {"100 °C": 0.73}, "note": "Those two gases can't be in equilibrium together. In H₂, water sets a far lower potential for O, which wasn't calculated."}}, {"charge": "+1", "starting_structures": "2, of which 2 gave electrons to the conduction band", "no_form": "r²SCAN found none here, and the hybrids weren't tried."}, {"charge": "0", "starting_structures": "39, of which 8 went to another place or bonding", "hydrogen_is": "two H on metals", "hydrogen": [{"nearest_O_Å": 2.512, "its_metals": "In at 1.82 Å (5 O), In at 2.28 Å (4 O)", "other_H_Å": 3.377, "Bader_charge_e": -0.45}, {"nearest_O_Å": 2.402, "its_metals": "In at 1.81 Å (5 O), In at 2.02 Å (5 O)", "other_H_Å": 3.377, "Bader_charge_e": -0.43}], "from_the_chosen_site_Å": 1.85, "film's_change": {"furthest_move": "In by 0.99 Å", "move_over_0.5_Å": "1 In and 1 O", "bonds_broken": "1 In–O", "bonds_made": "2 In–O"}, "atoms_within_3.5_Å_xyz": "H 0.85 1.39 0.44; H -0.85 -1.39 -0.44; In 0.95 -1.50 -0.23; In -0.43 0.95 1.66; O 0.44 -0.98 1.82; O -2.32 0.46 -0.04; O 0.62 -0.44 -2.32; In -1.46 -0.21 -1.96; O -0.87 1.95 -1.54; O 2.95 -1.02 -0.09; In 0.93 2.92 -1.26", "H's_wavenumbers_cm⁻¹": [1533, 1440, 998, 741, 672, 585], "formation_energy_eV": {"r²SCAN": 4.06, "DD-PBE0": 3.89, "HISS": 4.11}, "formation_energy_at_the_chosen_site,_before_it_settles_eV": {"r²SCAN": 4.41, "DD-PBE0": 4.07, "HISS": 4.14}, "to_add_for_a_free_energy_eV": {"for its O, against 0.2 bar of O₂": {"100 °C": -0.39}, "for its H, against 0.05 bar of H₂": {"100 °C": 0.6}, "note": "Those two gases can't be in equilibrium together. In H₂, water sets a far lower potential for O, which wasn't calculated."}}], "level_(+2/0)_from_the_conduction_edge_eV": {"r²SCAN": 1.4, "DD-PBE0": 0.95, "HISS": 0.85}, "stable_charge_at_the_conduction_edge,_before_any_hop": {"r²SCAN": "+2", "DD-PBE0": "+2", "HISS": "+2"}, "those_methods_agree_on_it": true, "formation_energy_of_this_site's_vacancy_with_no_H,_before_any_settling_elsewhere,_by_charge_eV": {"+2": {"r²SCAN": 1.6, "DD-PBE0": 2.23, "HISS": 2.57}}, "energy_of_filling_it_from_H₂,_for_each_H,_with_electrons_at_the_conduction_edge_eV": {"from charge +2 to 0": {"r²SCAN": 1.4, "DD-PBE0": 0.92, "HISS": 0.79}}, "notes": ["At charge 0, relaxing in HSE06 led to another structure, with a move of 0.8 Å, so that has no value.", "At charge 0, it settled outside the places or the bonding that were searched, and the values are for where it went.", "HSE06's relaxation of the perfect film moved an atom by 0.8 Å, so its formation energies may include a change of the film's own."], "note_on_the_runs": "A run of rough relaxations has up to four, with the time of all and the steps of the longest.", "run_times": ["rough r²SCAN relaxations of a search, in our DFT code, 19 runs (168 to 169 atoms): 47 to 635 s each on 4 vCPUs (AMD EPYC).", "relaxations with a learned potential, and not DFT, 2 runs (169 atoms): 6 to 7 s each on one shared H100.", "rough r²SCAN relaxations of a search, in our DFT code, 5 runs (168 to 169 atoms): 37 to 275 s each on 8 vCPUs (AMD EPYC).", "r²SCAN relaxation and single point, in our DFT code, 4 runs (168 to 169 atoms): 164 to 184 s each on 8 vCPUs (AMD EPYC).", "single points in HSE06, DD-PBE0, HISS, with the search for lower states, in our DFT code, 4 runs (168 to 169 atoms): 37 to 50 s each on one H200.", "HSE06 relaxation and single point, in our DFT code, 4 runs (168 to 169 atoms): 22 to 27 s each on one H200.", "r²SCAN force constants by finite differences, in our DFT code, 3 runs (168 to 169 atoms): 160 to 503 s each on 8 vCPUs (AMD EPYC).", "the molecule O₂ in each method, in our DFT code (2 atoms): 246 s on 8 vCPUs (AMD EPYC).", "the molecule H₂ in each method, in our DFT code (2 atoms): 141 s on 8 vCPUs (AMD EPYC).", "single points in r²SCAN, HSE06, DD-PBE0, HISS, with the search for lower states, in our DFT code (168 atoms): 145 s on one H200.", "single points in HSE06, with the search for lower states, in our DFT code (168 atoms): 40 s on one H200."]}